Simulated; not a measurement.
{"formula": "K2Ti4O9", "space_group": "C2/m", "property": "relaxed structure and formation energy", "method": {"name": "r²SCAN", "program": "dft", "known_error": "On oxides and halides in our tests, it missed measured formation enthalpies by 0.07 eV per atom and volumes by 1% on average. Its competing phases and elements may have used any of our builds. Put on one zero, their energies agreed within 0.13 meV per atom in nine of ten, but about one magnetic run in fifty ended in another state."}, "notes": ["A learned potential took the relaxation's first steps, and DFT finished it. No distortion of lower symmetry was looked for, except any that an order of spins or orbitals brings, so the crystal may be unstable against one.", "The hull is built from a list of measured and predicted phases of these elements, in the same method. Most of those were relaxed by a learned potential and then loosely by DFT, which in a few left the potential's cell as it was.", "In our tests the cohesive energies of 22 transition metals missed by 0.4 eV per atom on average, and a compound carries its elements' errors in proportion.", "A label such as K1 counts that element's sites, in the structure's order.", "The formation energy is relative to bcc K, ω-Ti (lower in r²SCAN than its usual form) and O₂ molecules.", "Our list of phases has no other structure of this formula, so none was compared.", "In a wide-gap oxide of Ti, V, Nb, Ta, Mo or W, the gap in r²SCAN is typically 0 to 15% below the measured edge of absorption, by our tests."], "values": {"formation_energy_eV_per_atom": -3.116, "energy_above_hull_meV_per_atom": 0, "cohesive_energy_eV_per_atom": 6.18, "band_gap_eV": 3.57, "gap_is_direct": false, "least_direct_gap_eV": 3.64, "density_g_per_cm3": 3.44, "volume_Å3_per_atom": 13.29, "magnetic_order": "none", "dimensions_of_bonding": 3, "is_polar": false, "nearest_neighbours_Å": {"Ti–O": 1.71, "K–O": 2.68}, "neighbours": {"K1": "6 O (2 at 2.68, 2 at 2.77 and 2 at 3.07 Å) [1 more O at 3.31 Å]", "K2": "10 O at 2.78 to 3.29 Å and 1 K at 3.13 Å", "Ti1": "6 O (5 at 1.75 to 2.02 and 1 at 2.28 Å) [TiO₆ octahedron, uneven bonds, angles 76 to 106°]", "Ti2 and Ti3": "6 O at 1.76 to 2.23 Å [TiO₆ octahedron, uneven bonds, angles 77 to 108°]", "Ti4": "6 O (1 at 1.71, 4 at 1.96 to 2.07 and 1 at 2.36 Å) [TiO₆ octahedron, uneven bonds, angles 74 to 106°]", "O1": "3 Ti (2 at 1.96 and 1 at 2.00 Å) and 2 K at 3.29 and 3.31 Å", "O2": "4 Ti (2 at 1.96, 1 at 2.11 and 1 at 2.28 Å)", "O3": "4 Ti (2 at 1.95, 1 at 2.19 and 1 at 2.23 Å, the nearest two 150° apart)", "O4": "4 Ti (2 at 1.95, 1 at 2.14 and 1 at 2.36 Å) and 1 K at 3.28 Å", "O5": "2 Ti at 1.75 and 1.99 Å (173° apart) and 2 K at 2.83 Å", "O6 and O8": "2 Ti (1 at 1.76 to 1.79 and 1 at 2.02 to 2.07 Å) (109 to 110° apart) and 2 K at 2.68 to 2.78 Å", "O7": "2 Ti at 1.87 and 1.88 Å (109° apart) and 2 K at 2.77 Å", "O9": "1 Ti at 1.71 Å and 6 K (2 at 2.97, 2 at 3.01 and 2 at 3.07 Å)"}, "shortest_distances_of_other_pairs_Å": {"Ti–Ti": 3.06, "K–Ti": 3.43}, "lowest_mixture_of_other_formulas": [{"formula": "K2Ti3O7", "space_group": "P2_1/m", "share_of_atoms": 0.533, "formation_energy_eV_per_atom": -3.044, "structure_is_by_analogy": true}, {"formula": "K2Ti6O13", "space_group": "C2/m", "share_of_atoms": 0.467, "formation_energy_eV_per_atom": -3.199, "structure_is_from": "the Materials Project"}], "energy_above_that_mixture_meV_per_atom": 0}, "measured": ["Measured: band gap 3.54 eV (optical absorption edge)."], "structure": {"cell": {"a": 18.35, "b": 3.772, "c": 12.035, "beta": 106.77}, "sites": [["K", "4i", 0.0227, 0, 0.329], ["K", "4i", 0.0834, 0, 0.0826], ["Ti", "4i", 0.2537, 0, 0.834], ["Ti", "4i", 0.2971, 0, 0.6042], ["Ti", "4i", 0.3395, 0, 0.3767], ["Ti", "4i", 0.3788, 0, 0.1389], ["O", "4i", 0.1499, 0, 0.8562], ["O", "4i", 0.1913, 0, 0.6407], ["O", "4i", 0.23, 0, 0.4215], ["O", "4i", 0.2681, 0, 0.2007], ["O", "4i", 0.3175, 0, 0.9734], ["O", "4i", 0.3384, 0, 0.7579], ["O", "4i", 0.3783, 0, 0.5395], ["O", "4i", 0.417, 0, 0.318], ["O", "4i", 0.4678, 0, 0.12]], "relaxed_in": "r²SCAN", "before_relaxation": {"source": "a calculated one from the Materials Project", "space_group": "C2/m", "cell": {"a": 18.344, "b": 3.78, "c": 12.051, "beta": 106.69}, "sites": [["K", "4i", 0.0227, 0, 0.3292], ["K", "4i", 0.0829, 0, 0.0826], ["Ti", "4i", 0.2537, 0, 0.8335], ["Ti", "4i", 0.2969, 0, 0.6039], ["Ti", "4i", 0.3394, 0, 0.3763], ["Ti", "4i", 0.3787, 0, 0.1388], ["O", "4i", 0.1498, 0, 0.8558], ["O", "4i", 0.1915, 0, 0.6411], ["O", "4i", 0.2302, 0, 0.4218], ["O", "4i", 0.2681, 0, 0.2008], ["O", "4i", 0.3174, 0, 0.9737], ["O", "4i", 0.3388, 0, 0.758], ["O", "4i", 0.3785, 0, 0.539], ["O", "4i", 0.4174, 0, 0.3175], ["O", "4i", 0.4685, 0, 0.1199]]}}, "notes_on_the_results": {"notes": ["Through its 6 O, Ti1 shares edges with 5 Ti, and corners with 3 Ti (Ti–O–Ti 151 to 173°). Through their 6 O, Ti2 and Ti3 each share edges with 6 Ti, and corners with 2 Ti (Ti–O–Ti 148 to 150°). Through its 6 O, Ti4 shares edges with 3 Ti, and corners with 3 Ti (Ti–O–Ti 148 to 173°). That count leaves out K.", "The relaxed crystal is itself among the listed phases, one from the Materials Project, and the Materials Project or the COD lists a sample in its space group.", "No moments survive from a start with parallel spins.", "The band gap is indirect, from a point near k = (1, 0.46, 0) to the zone-boundary point k = (1, 0, 0). The least direct gap lies at the zone-boundary point k = (1, 0, −0.5). Here k is in the reciprocal axes of the conventional cell."]}, "run_times": {"relaxation_and_ground_state": ["The learned potential PET-MAD, first guess at the structure, which DFT may not use (30 atoms): 20 s on 4 vCPUs (AMD EPYC).", "r²SCAN single point, 2 runs (30 atoms): 25 s (36 k-points, spin-polarised) and 27 s (120 k-points) on 4 vCPUs.", "r²SCAN relaxation (30 atoms, 36 k-points, 5 steps): 54 s on 4 vCPUs (Intel Xeon Platinum 8259CL).", "r²SCAN single point with band energies (30 atoms, 36 k-points, bands at 63 k-points): 3 s on one H100 GPU.", "r²SCAN single point with band energies (30 atoms, 36 k-points, bands at 24 k-points): 6 s on 16 vCPUs (AMD EPYC).", "r²SCAN single point with band energies (30 atoms, 36 k-points, bands at 15 k-points): 16 s on 4 vCPUs (AMD EPYC 9R45).", "Together these used 11 vCPU-minutes and 3 s of an H100."]}}